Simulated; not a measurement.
{"formula": "ZnGeO3", "space_group": "R3c", "property": "Seebeck coefficient against doping and temperature", "of": {"carriers": "holes"}, "method": {"name": "Boltzmann equation at a constant relaxation time, on r²SCAN's bands with spin–orbit coupling", "program": "The DFT code and BoltzTraP2 26.3.1"}, "notes": ["BoltzTraP2 interpolated the bands from 141 k-points that symmetry leaves distinct, and misses further points near the edges by about 1 meV.", "Each mass is that of one parabolic band with as many holes and the same conductivity or Seebeck coefficient.", "The values without an axis are for grains of all orientations side by side.", "While one sign of carrier conducts, the coefficient depends on how the relaxation time changes with energy, and not on its length. The second set of values has scattering in proportion to the density of states, which in doped crystals missed measurements by more, nearly always falling short, and sometimes had the wrong sign.", "Doping only moves the Fermi level in the static crystal's bands, which is crude at 10²¹ per cm³. Phonon drag and polarons are left out, and whether the crystal can be so doped or so heated isn't calculated.", "The remaining notes are on the crystal's structure and ground state.", "The gap of an oxide of Zn, Cd, In or tetravalent Sn in r²SCAN is often half the real one."], "caution": "Some of these results are doubtful; see the notes after them.", "structure": {"cell": {"a": 5.016, "c": 13.051}, "sites": [["Zn", "6a", 0, 0, 0], ["Ge", "6a", 0, 0, 0.2238], ["O", "18b", 0.0542, 0.345, 0.2967]], "relaxed_in": "r²SCAN", "starting_structure": "a calculated one from the Open Quantum Materials Database"}, "values": {"net_doping_per_cm3": [1e+18, 1e+19, 1e+20, 1e+21], "seebeck_coefficient_microvolt_per_K": {"300 K": [723, 525, 328, 141], "600 K": [800, 601, 403, 208], "900 K": [840, 642, 443, 247]}, "seebeck_coefficient_with_scattering_by_density_of_states_microvolt_per_K": {"300 K": [667, 469, 278, 112], "600 K": [755, 557, 359, 169], "900 K": [795, 597, 399, 203]}, "seebeck_coefficient_by_axis_microvolt_per_K": {"a": {"300 K": [723, 524, 328, 141], "600 K": [799, 601, 402, 208], "900 K": [838, 640, 442, 245]}, "c": {"300 K": [723, 525, 328, 141], "600 K": [801, 603, 405, 211], "900 K": [844, 646, 448, 251]}}, "conductivity_over_relaxation_time_1e18_per_ohm_m_s": {"300 K": [0.0089, 0.09, 0.9, 9.6], "600 K": [0.0093, 0.093, 0.93, 9.3], "900 K": [0.0086, 0.086, 0.86, 8.4]}, "conductivity_over_relaxation_time_by_axis_1e18_per_ohm_m_s": {"a": {"300 K": [0.01, 0.1, 1.0, 11], "600 K": [0.011, 0.11, 1.1, 11], "900 K": [0.0098, 0.098, 0.98, 9.7]}, "c": {"300 K": [0.0062, 0.063, 0.63, 6.7], "600 K": [0.0065, 0.065, 0.65, 6.5], "900 K": [0.0061, 0.061, 0.61, 6.0]}}, "fermi_level_below_the_valence_band_top_eV": {"300 K": [-0.14, -0.08, -0.02, 0.06], "600 K": [-0.35, -0.23, -0.11, 0.03], "900 K": [-0.57, -0.39, -0.21, -0.02]}, "conductivity_mass_in_electron_masses": {"300 K": [3.2, 3.1, 3.1, 2.9], "600 K": [3.0, 3.0, 3.0, 3.0], "900 K": [3.3, 3.3, 3.3, 3.3]}, "seebeck_mass_in_electron_masses": {"300 K": [5.9, 5.9, 5.9, 5.6], "600 K": [5.3, 5.3, 5.3, 5.2], "900 K": [4.9, 4.9, 4.9, 4.7]}, "highest_power_factor_over_relaxation_time_1e10_W_per_m_K2_s": {"300 K": 19, "600 K": 40, "900 K": 51}, "doping_at_that_power_factor_per_cm3": {"300 K": 9e+20, "600 K": 1e+21, "900 K": 1e+21}, "seebeck_coefficient_at_that_power_factor_microvolt_per_K": {"300 K": 147, "600 K": 208, "900 K": 247}, "gap_of_these_bands_eV": 2.44}, "ground_state": {"method": "r²SCAN", "program": "dft", "energy_above_hull_meV_per_atom": 81, "magnetic_order": "none"}, "notes_on_the_results": {"notes": ["The bands have a gap of 2.44 eV, against a gap of 2.46 eV without spin–orbit coupling.", "Within 0.3 eV of their top, the valence bands have maxima at Γ (one valley) and at Γ (one valley, 0.02 eV lower).", "The highest power factor is sought among the dopings of 10¹⁷ to 10²¹ per cm³ that give the coefficient the carriers' own sign, and leave the Fermi level within 0.5 eV of the gap. At 600 and 900 K it is still rising at one of those limits.", "The remaining notes are on the crystal's structure and ground state.", "Another structure of this formula, one from the Materials Project in space group R-3, lies 65 meV per atom below the crystal."], "on_the_method": {"known_error": "In our only tests with gaps over 1 eV in r²SCAN, on three oxides and TiCoSb, whose gaps reach 2.2 eV, it fell short of all 14 measured coefficients, typically by a third."}}, "run_times": {"this_property": ["r²SCAN+SOC single point with band energies, 2 runs (10 atoms, 98 k-points): 11 s (bands at 49 k-points) and 13 s (bands at 102 k-points) on 16 vCPUs (AMD EPYC).", "r²SCAN+SOC single point with band energies (10 atoms, 98 k-points, bands at 18 k-points): 15 s on 4 vCPUs (AMD EPYC).", "BoltzTraP2, band interpolation and Boltzmann transport (10 atoms, 16 bands, 141 irreducible k-points): 12 s on 4 vCPUs (Intel Xeon).", "BoltzTraP2, band interpolation and search for valleys (10 atoms, 16 bands, 141 irreducible k-points): 4 s on 4 vCPUs (Intel Xeon).", "Together these used 8.5 vCPU-minutes."]}}